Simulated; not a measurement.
{"formula": "NdCu3Fe4O12", "space_group": "Im-3", "property": "effective masses", "method": {"name": "r²SCAN+U without spin–orbit coupling or phonons, as the bare bands' conductivity masses, averaged over each edge's carriers at 300 K", "program": "Our DFT code and BoltzTraP2 26.3.1"}, "notes": ["The distance to the next band is the least at one k-point, among the states within 0.1 eV of the edge.", "Real 4f levels, which are left out, can lie within the gap, and then take the place of a band edge.", "The moments are held in their order, which a real crystal may have lost at 300 K. Another order, even of nearly the same energy, can halve or double a heavy mass.", "These masses can depend strongly on the U, and with the same U two codes differed by a quarter in one of our tests. Real carriers in such a crystal may hop as small polarons, which are left out.", "The remaining notes are on the crystal's structure and ground state.", "The measured crystal that matches it was made under high pressure, and may be only metastable at normal pressure.", "Nd is calculated as trivalent, with its 4f electrons held in the core, so their moment and levels are left out. Its PAW file is pslibrary's, regenerated with an added f projector that was set by agreement with VASP.", "In our tests on oxides, the gap in r²SCAN with a U missed measured ones by 0.5 eV on average, and was about as often too wide as too narrow.", "r²SCAN+U can choose the wrong magnetic order, or give one to a crystal that really has none."], "caution": "Some of these results are doubtful; see the notes after them.", "values": {"electron_mass_mₑ": 15, "electron_density_of_states_mass_mₑ": 27, "effective_density_of_conduction_states_at_300_K_per_cm3": 3.6e+21, "distance_to_the_next_conduction_band_of_its_spin_eV": 0.0, "hole_mass_mₑ": 2.3, "hole_density_of_states_mass_mₑ": 6.0, "effective_density_of_valence_states_at_300_K_per_cm3": 3.7e+20, "distance_to_the_next_valence_band_of_its_spin_eV": 0.0}, "structure": {"cell": {"a": 7.401}, "sites": [["Nd", "2a", 0, 0, 0], ["Cu", "6b", 0, 0.5, 0.5], ["Fe", "8c", 0.25, 0.25, 0.25], ["O", "24g", 0, 0.1664, 0.3112]], "relaxed_in": "r²SCAN+U (U = 2.5 eV on Fe)", "starting_structure": "a measured one from the Crystallography Open Database"}, "ground_state": {"method": "r²SCAN+U", "program": "our DFT code", "energy_above_hull_meV_per_atom": 0, "magnetic_order_without_4f_moments": "antiferromagnetic"}, "notes_on_the_results": {"notes": ["Five bands of one spin meet at the valence top.", "The gap of these bands, 1.02 eV, is well under HSE06's, 2.11, but HSE06 can overstate the gaps of such compounds, so either may be the nearer.", "The magnetic cell is twice as large as the crystal's primitive cell. That folds the bands, so the next band can be the same one, brought from another wavevector."], "on_the_method": {"known_error": "We have no test on magnets or on bands as narrow as its electrons', whose masses depend strongly on the functional and the U, and whose real carriers often hop as small polarons."}}, "run_times": {"this_property": ["Our DFT code, r²SCAN+U single point with band energies, 8 runs (40 atoms, 5×5×5 k-mesh, spin-polarised): from 18 s (bands at 1 k-point) to 2.1 min (bands at 86 k-points) on 16 vCPUs, summing to 10 min.", "BoltzTraP2, band interpolation and Boltzmann transport (40 atoms, 28 bands, 179 irreducible k-points): 5 s on 4 vCPUs (AMD EPYC).", "Together these used 2.7 vCPU-hours."]}}